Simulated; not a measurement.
{"formula": "Y3Cu2Ge3", "space_group": "Cmcm", "property": "electric field gradients and quadrupole couplings", "method": {"name": "r²SCAN", "program": "dft", "known_error": "In our tests on 74 crystals, none a known magnet or with a U, 83 quadrupole couplings lay typically 10% from the measured ones, but small ones can be far off, and in four salts with nearly degenerate d orbitals Fe's Mössbauer splittings were mostly 1.6 to 3 times too large."}, "notes": ["The gradients are for atoms at rest. Vzz is the tensor's principal value of largest size. A coupling is the size of eQVzz/h, for the isotope's tabulated quadrupole moment Q (Stone, IAEA, INDC(NDS)-0833, 2021). A site's number counts its element's sites in the structure's order.", "The gradients are those of the magnetic state, whose order, uneven filling of the orbitals or slight distortion can give a site a gradient or an asymmetry that the structure's symmetry forbids. Where it makes a site's atoms differ, the largest is given. An NQR line leaves out the hyperfine field of that order, which would split it.", "The remaining notes are on the crystal's structure and ground state.", "r²SCAN can give a metal moments that are too large, or that the real one lacks, and can choose the wrong order."], "caution": "Some of these results are doubtful; see the notes after them.", "values": {"sites": {"Y1": {"Vzz_1e21_V_per_m2": 3.22, "asymmetry": 0.57}, "Y2": {"Vzz_1e21_V_per_m2": 2.76, "asymmetry": 0.05}, "Cu": {"Vzz_1e21_V_per_m2": 1.0, "asymmetry": 0.48, "Vzz_axis": "at 88° to its shortest bond (to Ge)", "isotope": "63Cu", "quadrupole_coupling_size_MHz": 5.3, "highest_NQR_line_MHz": 2.75}, "Ge1": {"Vzz_1e21_V_per_m2": -6.71, "asymmetry": 0.69, "isotope": "73Ge", "quadrupole_coupling_size_MHz": 31.8, "highest_NQR_line_MHz": 5.08}, "Ge2": {"Vzz_1e21_V_per_m2": 11.9, "asymmetry": 0.18, "isotope": "73Ge", "quadrupole_coupling_size_MHz": 56.2, "highest_NQR_line_MHz": 9.34}}}, "structure": {"cell": {"a": 4.2, "b": 10.563, "c": 14.114}, "sites": [["Y", "4c", 0, 0.1316, 0.25], ["Y", "8f", 0, 0.4156, 0.1129], ["Cu", "8f", 0, 0.2886, 0.5919], ["Ge", "4c", 0, 0.8337, 0.25], ["Ge", "8f", 0, 0.1134, 0.0413]], "relaxed_in": "r²SCAN", "starting_structure": "a calculated one from the Alexandria database"}, "ground_state": {"method": "r²SCAN", "program": "dft", "energy_above_hull_meV_per_atom": 52, "magnetic_order": "ferromagnetic", "kind_of_order_is_decided_in_this_method": false}, "notes_on_the_results": {"notes": ["By Löwdin's projections, Cu's d orbitals hold 9.69 electrons, and dxy + dx²−y² − (dxz + dyz)/2 − dz² is −0.03, with z along the axis of Vzz. These counts move charge from anions to cations, so they compare only between sites with like neighbours, and to about 0.03 electron. A positive imbalance makes Vzz more positive, but uneven p orbitals, which aren't counted, often outweigh it.", "At Y1, Y2, Ge1 and Ge2, a coarser mesh of k-points may change the gradient by up to a quarter, or by 0.04 × 10²¹ V/m² where it is small.", "The remaining notes are on the crystal's structure and ground state.", "The magnetic order is undecided, since the lowest states are too close to rank with confidence."]}, "run_times": {"this_property": ["r²SCAN single point with electric field gradients, 2 runs (16 atoms, spin-polarised): 74 s (288 k-points) and 2.5 min (648 k-points) on 16 vCPUs (Intel Xeon).", "r²SCAN single point (16 atoms, 288 k-points, spin-polarised): 1.9 min on 16 vCPUs (Intel Xeon).", "Together these used 91 vCPU-minutes."]}}